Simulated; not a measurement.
{"formula": "Cu3Ti2Ta2O12", "space_group": "C2/m", "property": "relaxed structure and formation energy", "method": {"name": "r²SCAN+U (U = 3 eV on Cu and 1.4 eV on Ti)", "program": "dft", "known_error": "On oxides, oxysalts and halides of mono- and divalent Cu in our tests, each left out of the fit of its elements' energies, it missed measured formation enthalpies by 0.02 eV per atom on average. Its competing phases and elements may have used one too. Put on one zero, their energies agreed within 0.13 meV per atom in nine of ten, but about one magnetic run in fifty ended in another state."}, "notes": ["A learned potential took the relaxation's first steps, and DFT finished it. No distortion of lower symmetry was looked for, except any that an order of spins or orbitals brings, so the crystal may be unstable against one.", "The values with spin–orbit coupling rest on a further run, with no atom moved and the spins started along c. All the others leave it out.", "The hull is built from a list of measured and predicted phases of these elements, in the same method. Most of those were relaxed by a learned potential and then loosely by DFT, which in a few left the potential's cell as it was.", "The energies of the metals with a U, and of O₂, F₂ and Cl₂, each have a shift that is fitted to measured formation enthalpies.", "A label such as Cu1 counts that element's sites, in the structure's order.", "The formation energy is relative to Cu's fitted energy, Ti's fitted energy, bcc Ta and O₂'s fitted energy.", "Our list of phases has no other structure of this formula, so none was compared.", "The relaxed crystal is itself among the listed phases, one from the Materials Project.", "Its gap is called direct or indirect in the zone of the magnetic cell, which is twice as large as the crystal's primitive cell and folds its bands.", "In our tests on ten oxides and oxychlorides of divalent Cu, the gap in r²SCAN with a U missed measured ones by 0.4 eV on average, and was from 1.0 too narrow to 0.4 too wide.", "r²SCAN+U can choose the wrong magnetic order, or give one to a crystal that really has none."], "caution": "Some of these results are doubtful; see the notes after them.", "values": {"formation_energy_eV_per_atom": -2.464, "energy_above_hull_meV_per_atom": 16, "band_gap_eV": 1.88, "gap_is_direct": false, "least_direct_gap_eV": 2.03, "density_g_per_cm3": 6.76, "volume_Å3_per_atom": 10.87, "magnetic_order": "antiferromagnetic", "kind_of_order_is_decided_in_this_method": true, "net_moment_μB_per_formula_unit": 0.0, "formation_energy_with_spin_orbit_eV_per_atom": -2.463, "band_gap_with_spin_orbit_eV": 1.88, "dimensions_of_bonding": 3, "is_polar": false, "nearest_neighbours_Å": {"Cu–O": 1.96, "Ti–O": 1.97, "Ta–O": 1.98}, "neighbours": {"Cu1, Cu2 and Cu3": "8 O (4 at 1.96 and 4 at 2.74 to 2.75 Å) [CuO₄ square; more O from 3.28 Å]", "Ti": "6 O (2 at 1.97 and 4 at 1.98 Å) [TiO₆ octahedron]", "Ta": "6 O at 1.98 Å [TaO₆ octahedron]", "O1": "2 Cu at 1.96 and 2.74 Å and 2 Ti at 1.98 Å", "O2": "2 Cu at 1.96 and 2.75 Å and 2 Ta at 1.98 Å", "O3 and O4": "2 Cu (1 at 1.96 and 1 at 2.75 Å), 1 Ta at 1.98 Å and 1 Ti at 1.97 to 1.98 Å"}, "shortest_distances_of_other_pairs_Å": {"Cu–Ti": 3.21, "Cu–Ta": 3.21, "Cu–Cu": 3.72, "Ti–Ta": 3.72, "Ti–Ti": 3.72, "Ta–Ta": 3.72}, "lowest_mixture_of_other_formulas": [{"formula": "CuTa2O6", "space_group": "Pmmm", "share_of_atoms": 0.474, "formation_energy_eV_per_atom": -2.673, "structure_is_from": "OQMD"}, {"formula": "TiO2", "space_group": "I4_1/amd", "share_of_atoms": 0.316, "formation_energy_eV_per_atom": -3.301, "structure_is_from": "the Materials Project"}, {"formula": "CuO", "space_group": "C2/c", "share_of_atoms": 0.21, "formation_energy_eV_per_atom": -0.813, "structure_is_from": "the Materials Project"}], "energy_above_that_mixture_meV_per_atom": 16}, "structure": {"cell": {"a": 10.477, "b": 7.45, "c": 7.443, "beta": 134.71}, "sites": [["Cu", "2a", 0, 0, 0], ["Cu", "2b", 0, 0.5, 0], ["Cu", "2c", 0, 0, 0.5], ["Ti", "4e", 0.25, 0.25, 0], ["Ta", "4f", 0.25, 0.25, 0.5], ["O", "4i", 0.3146, 0, 0.0025], ["O", "4i", 0.3191, 0, 0.629], ["O", "8j", 0.0001, 0.1889, 0.6833], ["O", "8j", 0.189, 0.1833, 0.1889]], "relaxed_in": "r²SCAN+U (U = 3 eV on Cu and 1.4 eV on Ti)", "before_relaxation": {"source": "a calculated one from the Materials Project", "space_group": "C2/m", "cell": {"a": 10.576, "b": 7.518, "c": 7.508, "beta": 134.75}, "sites": [["Cu", "2a", 0, 0, 0], ["Cu", "2b", 0, 0.5, 0], ["Cu", "2c", 0, 0, 0.5], ["Ti", "4e", 0.25, 0.25, 0], ["Ta", "4f", 0.25, 0.25, 0.5], ["O", "4i", 0.3162, 0, 0.0055], ["O", "4i", 0.3188, 0, 0.6296], ["O", "8j", 0.0003, 0.1892, 0.6828], ["O", "8j", 0.1893, 0.1826, 0.189]]}}, "notes_on_the_results": {"notes": ["Through its 8 O, each Cu shares edges with 4 Cu, 4 Ti and 4 Ta. Through its 6 O, Ti shares edges with 6 Cu, and corners with 2 Ti (Ti–O–Ti 141°) and 4 Ta. Through its 6 O, Ta shares edges with 6 Cu, and corners with 4 Ti and 2 Ta (Ta–O–Ta 140°).", "The TiO₂ in the mixture lies 8 meV per atom below its usual form, which is in space group P4_2/mnm (COD 9001681).", "Occupations of the d shells' natural orbitals, out of 1 for each spin, with U = 3 eV on Cu and 1.4 eV on Ti: Cu1, majority 1.00 × 2, 0.99 × 2, 0.98 and minority 1.00 × 2, 0.99, 0.98, 0.34; Cu2, majority 1.00 × 2, 0.99 × 2, 0.98 and minority 1.00 × 2, 0.99, 0.98, 0.34; Cu3, majority 1.00 × 2, 0.99 × 2, 0.98 and minority 1.00 × 2, 0.99, 0.98, 0.34; Ti, 0.29, 0.28, 0.17, 0.15 × 2 in both spins.", "The electrons with a U may settle in several states, and this is the lowest that a search found in this cell."]}, "run_times": {"relaxation_and_ground_state": ["The learned potential PET-MAD, first guess at the structure, which DFT may not use (19 atoms): 12 s on 4 vCPUs (AMD EPYC).", "r²SCAN+U single point, 14 runs: from 11 s (19 atoms, 45 k-points, spin-polarised) to 36 s (19 atoms, 192 k-points, spin-polarised) on 4 vCPUs, summing to 5.4 min.", "r²SCAN+U single point, 12 runs (38 atoms, spin-polarised, light settings): from 15 s to 35 s (both of those: 24 k-points) on 16 vCPUs (AMD EPYC), summing to 4.6 min.", "r²SCAN+U single point (38 atoms, 96 k-points, spin-polarised): 4 s on one H100 GPU.", "r²SCAN+U search for the lowest filling of the orbitals, 2 runs (spin-polarised, light settings): 21 s (19 atoms, 16 k-points) and 22 s (38 atoms, 8 k-points) on 4 vCPUs.", "r²SCAN+U relaxation (19 atoms, 45 k-points, spin-polarised, 5 steps): 20 s on 16 vCPUs (AMD EPYC).", "r²SCAN+U single point with band energies (38 atoms, 96 k-points, bands at 47 k-points, spin-polarised): 5 s on one H100 GPU.", "r²SCAN+U single point with band energies (38 atoms, 96 k-points, bands at 15 k-points, spin-polarised): 2.1 min on 4 vCPUs (Intel Xeon 6975P-C).", "r²SCAN+U single point with band energies (38 atoms, 3×3×3 k-mesh, bands at 12 k-points, spin-polarised): 14 s on 16 vCPUs (AMD EPYC).", "r²SCAN+U+SOC single point with band energies (38 atoms, 3×3×3 k-mesh, bands at 12 k-points): 4.1 min on 16 vCPUs (AMD EPYC).", "Together these used 3.0 vCPU-hours and 9 s of an H100."]}}